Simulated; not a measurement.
{"formula": "Li2PO2N", "space_group": "Cmc2_1", "property": "dielectric response", "method": {"name": "r²SCAN perturbation theory, at 0 K", "program": "dft", "known_error": "In our tests against measurements, in r²SCAN, electronic permittivities of main-group and closed-shell compounds were typically 4% too high (65 crystals), and static ones under 20 were 4% off (85, mostly measured at room temperature)."}, "notes": ["The indices and the reflectance, at normal incidence, hold well below the gap and above the vibrations, and the polarisability is by Clausius and Mossotti's relation. A single permittivity is a mean over directions, and the single index and the reflectance follow from the mean electronic permittivity. The principal indices are listed lowest first, and the birefringence is their spread.", "Tensors have x along a and y in the plane of a and b, and a Born tensor is that of the atom at its site's listed position, with a row for each direction of the field.", "The listed frequencies are harmonic, at Γ and transverse, with each degenerate set given once. Stability away from Γ wasn't calculated.", "The static permittivity is for a cell that keeps its shape, so it leaves out any part from a piezoelectric strain.", "The remaining notes are on the crystal's structure and ground state.", "The gap in r²SCAN is typically 20 to 30% too narrow, by our tests."], "values": {"static_permittivity": 6.29, "electronic_permittivity": 2.85, "ionic_permittivity": 3.44, "refractive_index": 1.69, "principal_refractive_indices": [1.635, 1.678, 1.754], "birefringence": 0.119, "reflectance_below_the_gap": 0.066, "electronic_polarisability_Å3_per_formula_unit": 5.2, "static_permittivity_tensor": [[5.5, 0, 0], [0, 5.64, 0], [0, 0, 7.73]], "electronic_permittivity_tensor": [[2.67, 0, 0], [0, 2.81, 0], [0, 0, 3.08]], "born_charges_e": [{"site": "Li", "mean": 1.05, "tensor": [[1.08, 0.06, -0.03], [-0.1, 1.04, 0.03], [0.02, -0.03, 1.02]]}, {"site": "P", "mean": 3.45, "tensor": [[2.89, 0, 0], [0, 3.4, 0.29], [0, -0.52, 4.07]]}, {"site": "O", "mean": -1.72, "tensor": [[-1.91, 0.45, 0.2], [0.56, -1.72, -0.2], [0.17, -0.04, -1.53]]}, {"site": "N", "mean": -2.11, "tensor": [[-1.24, 0, 0], [0, -2.04, -0.6], [0, -0.7, -3.04]]}], "infrared_active_frequencies_cm-1": [253, 260, 342, 349, 367, 391, 403, 432, 445, 453, 453, 456, 481, 486, 527, 592, 605, 668, 688, 849, 928, 1007, 1015, 1046, 1107], "permittivity_that_each_adds": [0.04, 0.0, 0.0, 0.64, 0.0, 0.0, 0.01, 0.0, 0.7, 0.51, 0.11, 0.15, 0.01, 0.1, 0.12, 0.11, 0.04, 0.01, 0.17, 0.09, 0.13, 0.19, 0.03, 0.2, 0.08], "other_optical_frequencies_cm-1": [203, 263, 362, 397, 420, 502, 517, 1006], "highest_polar_longitudinal_frequency_cm-1": 1188}, "structure": {"cell": {"a": 9.012, "b": 5.384, "c": 4.701}, "sites": [["Li", "8b", 0.1663, 0.1585, 0], ["P", "4a", 0, 0.3448, 0.498], ["O", "8b", 0.1397, 0.1931, 0.4158], ["N", "4a", 0, 0.385, 0.8423]], "relaxed_in": "r²SCAN", "starting_structure": "a calculated one from the Materials Project"}, "ground_state": {"method": "r²SCAN", "program": "dft", "energy_above_hull_meV_per_atom": 0, "magnetic_order": "none"}, "notes_on_the_results": {"notes": ["Of the 3.44 that the ions add to the mean permittivity, 0.70 comes from the vibration at 445 cm⁻¹ (kinetic energy 81% Li and 14% O), 0.64 from that at 349 cm⁻¹ (84% Li) and 0.51 from that at 453 cm⁻¹ (86% Li). The polar vibrations' mean frequency, weighted by what each adds and taken over inverse squares, is 475 cm⁻¹.", "The lowest optical vibration's kinetic energy is 64% O, 16% P and 12% Li, and the highest one's 86% N and 12% P."]}, "run_times": {"this_property": ["r²SCAN DFPT Γ-point phonons, permittivity and Born charges with their ground state (12 atoms, 96 k-points, further k-points of its own for the field's response): 19 s on 16 vCPUs (AMD EPYC)."]}}